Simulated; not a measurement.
{"formula": "Rb3Sb", "space_group": "P6_3/mmc", "property": "point defect", "of": {"defect": "interstitial Rb"}, "method": {"name": "HSE06 supercell at one k-point, with the atoms held where r²SCAN+rVV10 left them after a search in PBEsol, and corrected for its size", "program": "VASP 6.6.1, with our DFT code for the band gap and the permittivities, and pydefect 0.10.1 for the correction"}, "notes": ["Charges from +1 to −1 were calculated, in a supercell of 48 atoms whose images lie 10.9 Å apart. There, at one mean-value k-point, away from Γ, VASP relaxed eight defect structures with PBEsol, and then, with r²SCAN+rVV10, the best at each charge that the defect held. A relaxation stops, often at its first step in the second functional, once it is predicted to gain under 4 meV more in the first or 8 meV in the second, and that gain is counted. One that runs out of steps may have up to 50 meV left. The size correction (after Kumagai and Oba) uses a static permittivity of 9.8 to 15.9 by axis.", "Only its likeliest places were calculated, so a lower one may have been missed. Only the nearest neighbours are listed, so longer bonds may be left out.", "A shallow level's depth isn't the hybrid's own, since the model takes its mass and permittivity from the study in r²SCAN."], "caution": "Some of these results are doubtful; see the notes after them.", "values": {"host_band_gap_eV": 0.65, "stable_charges": [1, 0], "transition_levels": [{"charges": "+1/0", "above_valence_band_eV": 0.63, "below_conduction_band_eV": 0.02, "kind": "shallow donor"}]}, "structure": {"cell": {"a": 6.306, "c": 11.124}, "sites": [["Rb", "2b", 0, 0, 0.25], ["Rb", "4f", "1/3", "2/3", 0.5837], ["Sb", "2c", "1/3", "2/3", 0.25]], "relaxed_in": "r²SCAN+rVV10", "starting_structure": "a calculated one from the Materials Project"}, "ground_state": {"method": "r²SCAN+rVV10", "program": "our DFT code", "energy_above_hull_meV_per_atom": 0, "magnetic_order": "none"}, "notes_on_the_results": {"notes": ["VASP then ran HSE06 on two of the defect's structures and on the perfect cell, with the atoms held. Those are the states that were stable in r²SCAN or might become so, and the hybrid hasn't tested any other charge. The valence-band top is the perfect cell's highest level, moved by r²SCAN's step from its k-point to the true top, and the gap of 0.6 eV is HSE06's by our DFT code. These values leave out spin–orbit coupling, which narrows the ground state's gap by 0.03 eV.", "As the Fermi level rises through the gap, the defect's charge goes from +1 to 0. (+1/0) is shallow: no deeper state of its electron was found, and a hydrogen-like model with a calculated band mass of 0.17 free-electron masses binds it by roughly 0.017 eV. No negative state was found to be stable in the gap.", "Counting from the valence-band top, the study from r²SCAN+rVV10's energies, in the same gap, has (+1/0) shallow, about 0.017 eV from the conduction-band bottom by a hydrogen-like model.", "At a charge of +1, it has 8 Rb at 3.71 to 4.04 Å and 4 Sb at 4.12 to 4.49 Å, and 2 Rb atoms have moved 1.1 Å away from it.", "In HSE06 some of the charge is in a band at a charge of 0, so that state is left out.", "At a charge of +1 at least one starting structure didn't settle, or rearranged the whole cell, and is left out.", "These further numbers aren't settled. A state at a charge of 0 isn't counted, since some of the charge is in a band. If it is counted, then by HSE06's own states, at +1 and 0, (+1/0) lies 0.62 eV inside the conduction band. The energy of so spread an electron depends on the cell. At its one k-point, the perfect crystal's lowest empty level lies 0.79 eV above the conduction-band bottom, and the electron gains up to 0.06 eV by exchange with itself.", "Another form of this crystal is 3 meV per atom lower, so this one may be unstable to a distortion that this supercell can't hold.", "The remaining notes are on the crystal's structure and ground state.", "In r²SCAN+rVV10, a gap as narrow as this crystal's is often half the real one, or less."], "on_the_method": {"known_error": "This sort of defect wasn't checked systematically, but donors' levels deeper than 0.1 eV were 0.3 eV from measured ones on average, and anion vacancies' 0.5 eV."}}, "run_times": {"this_property": ["Our DFT code, r²SCAN single point, 2 runs (8 atoms): 7 s (32 k-points) and 16 s (144 k-points) on 4 vCPUs (AMD EPYC).", "Our DFT code, r²SCAN single point with band energies, 2 runs (8 atoms, 75 k-points): 15 s (bands at 39 k-points) and 23 s (bands at 56 k-points) on 4 vCPUs (AMD EPYC).", "Our DFT code, HSE06 single point with band energies (8 atoms, 75 k-points, bands at 3 k-points): 1.8 min on 16 vCPUs (AMD EPYC).", "Our DFT code, r²SCAN single point with band energies (8 atoms, 75 k-points, bands at 4 k-points): 8 s on 4 vCPUs (AMD EPYC).", "Our DFT code, r²SCAN DFPT Γ-point phonons, permittivity and Born charges with their ground state (8 atoms, 144 k-points, further k-points of its own for the field's response): 70 s on 16 vCPUs (AMD EPYC).", "Our DFT code, r²SCAN DFPT Γ-point phonons with their ground state (8 atoms, 600 k-points): 84 s on 16 vCPUs (AMD EPYC).", "pydefect, finite-size charge corrections, 9 runs: 2 s each on 4 vCPUs, summing to 18 s.", "Its runs, timed or not, include those on the perfect crystal, and the semilocal search for the defect's structures."]}}